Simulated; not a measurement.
{"material": "ZrMo₂ on GaN(10-10)", "family": "contacts to nitride semiconductors", "design": {"semiconductor": "GaN", "face": "(10-10)", "contact": "ZrMo2"}, "name": "ZrMo₂ on GaN(10-10)", "semiconductor": "GaN", "semiconductor_face": "(10-10)", "contact": "ZrMo2", "contact_structure": "relaxed from COD 1522745", "contact_space_group": "Fd-3m", "spin": "none, so any magnetic order is left out", "terminating_element": null, "segregated_element": null, "method": "Periodic cells of alternating semiconductor and contact, each with two interfaces and its own orientation of the contact, which takes the strain. The learned potential PET-MAD chose each cell's endings and arrangement. Our DFT code then relaxed all but the semiconductor's middle in r²SCAN (PAW, 480 eV). A barrier joins r²SCAN's Fermi level to the bulk's HSE06 band edges through the electrostatic potential in that middle, with spin–orbit coupling in the valence edge. It and the interface energy are means of the cell's two interfaces. The interface energy is against the bulk semiconductor and the strained contact, whose strain energy is the learned potential's, at the chemical potentials given, which are in the middle of any range that is left free, and against the pure element for any added atoms. That with no reservoir has each cell at the potentials that favour it least, of those that the two crystals allow. A relaxation has settled once its forces are under 0.12 eV/Å and the next step promises under 0.03 eV, or once they are under 0.35 eV/Å and two steps have gained under 0.03 eV.", "check_against_measurements": {"summary": "This method failed its comparison with measurements on such contacts. Against published electron barriers of 13 contacts on GaN and AlN, it was 1.16 eV off (root mean square), though studies of n-type and p-type layers differ by more than that among themselves. Within one study, the difference between two contacts was 1.00 eV off, which is worse than the 0.42 eV of predicting none. AlGaN₂, BN, most compounds and interface energies are unchecked. That comparison came before the search was made to favour stoichiometric faces, and a rerun of most of its cases was still worse than predicting none. The calculated gaps of GaN and AlN are 3.15 and 5.61 eV, against a measured 3.43 (Liu et al., MRS Proceedings) and 6.02 (Physical Review B 82, 075208, 2010). So these values are this method's, and aren't known to be a real contact's.", "properties": {}}, "notes": ["with one cell, the barrier is that of the arrangement found, and another search could give a different one", "every interface is clean and at 0 K; the search lets the outer 3 to 4 Å of each crystal mix, which for a reactive metal can take up most or all of the contact, as that may be only 11 Å thick", "the search is short and can miss the lowest arrangement, and the barriers have no image lowering or band bending", "the k-mesh is shifted to leave out the zone's centre, so states at a band's very edge aren't sampled; a negative barrier means that the Fermi level lies in the band, and its size is rough", "VASP supplied the band edges' small steps from the k-mesh to the true extrema, and the spin–orbit shift", "in choosing the cells, any more or less N than a stoichiometric face has was priced at whichever end of the semiconductor's range of chemical potentials favours it least"], "electron_barrier_eV": 0.82, "hole_barrier_eV": 2.34, "hse06_band_gap_eV": 3.15, "interface_energy_J_per_m2": 0.56, "interface_energy_with_no_reservoir_J_per_m2": 0.78, "values_are": "means over the cells", "cells_without_a_result": 0, "barrier_standard_error_eV": 0.27, "barrier_standard_error_is": "from the 0.27 eV by which such a contact's cells usually scatter", "chemical_potentials_against_the_elements_eV": {"Ga": -0.65, "N": -0.65, "Zr": -0.2, "Mo": -0.1}, "cells": [{"contact_face": "(111)", "contact_strains_percent": [2.9, -3.3], "area_angstrom2": 49.7, "formula": "Ga41Mo25N42Zr16", "electron_barrier_eV": 0.82, "hole_barrier_eV": 2.34, "interface_energy_J_per_m2": 0.56, "rough_electron_barriers_at_the_semiconductors_upper_and_lower_faces_from_the_field_in_its_middle_eV": [0.58, 1.06], "k_mesh": [6, 4, 1], "largest_force_eV_per_angstrom": 0.075, "relaxation_settled": true, "thickest_mixed_layer_angstrom": 1.1, "contact_atoms": 41, "contact_atoms_over_3.6_angstrom_from_the_semiconductors": 24, "structure_from_the_learned_potential": {"lattice_angstrom": [[0.0, 5.194, 0.0], [-9.565, 0.0, 0.0], [-0.813, 1.305, 34.573]], "species": ["Mo", "Mo", "Mo", "Mo", "Mo", "Mo", "Zr", "Zr", "Ga", "Mo", "Zr", "N", "Zr", "N", "N", "Ga", "Ga", "Ga", "N", "Ga", "Ga", "N", "N", "N", "N", "Ga", "N", "Ga", "Ga", "Ga", "N", "Ga", "N", "Ga", "N", "Ga", "N", "Ga", "N", "Ga", "N", "Ga", "N", "Ga", "N", "Ga", "N", "Ga", "N", "Ga", "N", "Ga", "N", "Ga", "N", "Ga", "N", "Ga", "N", "Ga", "N", "Ga", "N", "Ga", "N", "Ga", "N", "Ga", "N", "Ga", "N", "Ga", "N", "Ga", "N", "Ga", "N", "Ga", "Ga", "Ga", "N", "N", "N", "N", "N", "Ga", "Ga", "Ga", "N", "Ga", "Ga", "N", "N", "N", "Zr", "Zr", "Mo", "Mo", "Zr", "Zr", "Mo", "Mo", "Mo", "Mo", "Mo", "Mo", "Zr", "Zr", "Mo", "Mo", "Zr", "Zr", "Mo", "Mo", "Mo", "Mo", "Mo", "Mo", "Zr", "Zr", "Mo", "Mo", "Zr", "Zr"], "cartesian_positions_angstrom": [[-3.878, 5.011, -13.106], [-1.447, 1.082, -12.989], [-6.302, 1.206, -12.927], [-1.459, 3.714, -12.937], [-6.301, 3.795, -12.857], [-8.66, 2.478, -12.732], [-3.874, 2.374, -11.566], [-8.498, 5.252, -10.905], [-1.072, 2.256, -10.821], [-5.33, 5.134, -10.741], [-2.28, 4.879, -10.214], [-4.328, 3.653, -9.885], [-6.442, 2.658, -9.607], [-6.691, 0.539, -9.41], [-0.347, 5.226, -9.292], [-9.257, 3.206, -9.117], [-3.104, 2.152, -8.919], [-6.433, 5.181, -7.465], [-6.377, 3.212, -7.474], [-3.198, 5.215, -7.37], [-0.06, 5.239, -7.332], [-3.132, 3.242, -7.314], [-9.546, 3.268, -7.218], [-4.84, 0.629, -6.501], [-7.981, 0.643, -6.491], [-4.807, 2.603, -6.465], [-1.619, 0.657, -6.386], [-7.93, 2.596, -6.429], [-1.566, 2.603, -6.362], [-4.793, 0.002, -4.611], [-4.786, 3.234, -4.632], [-1.595, -0.001, -4.56], [-1.593, 3.25, -4.561], [-7.971, 0.002, -4.609], [-7.957, 3.237, -4.603], [-6.377, 2.599, -3.682], [-6.377, 0.642, -3.682], [-3.188, 2.599, -3.682], [-3.188, 0.642, -3.682], [0.0, 2.599, -3.682], [0.0, 0.642, -3.682], [-3.188, 0.002, -1.841], [-3.188, 3.239, -1.841], [0.0, 0.002, -1.841], [0.0, 3.239, -1.841], [-6.377, 0.002, -1.841], [-6.377, 3.239, -1.841], [-4.783, 2.599, -0.92], [-4.783, 0.642, -0.92], [-1.594, 2.599, -0.92], [-1.594, 0.642, -0.92], [-7.971, 2.599, -0.92], [-7.971, 0.642, -0.92], [-1.594, 0.002, 0.92], [-1.594, 3.239, 0.92], [-7.971, 0.002, 0.92], [-7.971, 3.239, 0.92], [-4.783, 0.002, 0.92], [-4.783, 3.239, 0.92], [-3.188, 2.599, 1.841], [-3.188, 0.642, 1.841], [0.0, 2.599, 1.841], [0.0, 0.642, 1.841], [-6.377, 2.599, 1.841], [-6.377, 0.642, 1.841], [0.0, 0.002, 3.682], [0.0, 3.239, 3.682], [-6.377, 0.002, 3.682], [-6.377, 3.239, 3.682], [-3.188, 0.002, 3.682], [-3.188, 3.239, 3.682], [-1.592, 2.609, 4.602], [-1.58, 0.652, 4.596], [-7.973, 2.606, 4.594], [-7.983, 0.652, 4.585], [-4.78, 2.587, 4.603], [-4.787, 0.632, 4.588], [-4.788, 5.147, 6.391], [-8.04, 5.213, 6.391], [-1.528, 5.229, 6.422], [-7.965, 3.255, 6.466], [-1.589, 3.279, 6.481], [-4.782, 3.203, 6.503], [-3.178, 0.658, 7.18], [-6.4, 0.583, 7.239], [-3.166, 2.6, 7.394], [-9.556, 2.7, 7.388], [-6.391, 2.52, 7.394], [-9.555, 0.715, 7.448], [-6.805, 5.015, 8.935], [-2.95, 0.321, 9.004], [-6.402, 3.024, 9.287], [-0.01, 3.069, 9.367], [-3.028, 2.575, 9.418], [-9.522, 0.948, 9.674], [-4.681, 3.753, 10.344], [-1.562, 3.689, 10.459], [-6.357, 1.37, 10.783], [-8.026, 3.651, 10.98], [-3.14, 1.288, 11.388], [-0.764, 5.053, 12.725], [-0.768, 2.467, 12.757], [-7.978, 1.14, 12.737], [-5.535, 5.081, 12.916], [-5.524, 2.49, 12.918], [-3.088, 3.825, 12.945], [-3.128, 1.181, 14.546], [-7.962, 3.735, 14.423], [-9.51, 1.143, 14.975], [-4.75, 3.762, 15.053], [-1.514, 3.757, 15.584], [-6.359, 1.154, 15.586], [-1.512, 1.156, 17.256], [-6.36, 3.755, 17.209], [-8.726, 2.452, 17.242], [-3.939, 5.055, 17.227], [-8.721, 5.046, 17.247], [-3.938, 2.461, 17.22], [-1.518, 3.758, 18.893], [-6.374, 1.157, 18.867], [-7.93, 3.758, 19.48], [-3.135, 1.148, 19.382], [-9.474, 1.162, 20.086], [-4.745, 3.745, 19.891]]}, "structure_relaxed_in_r2scan": {"lattice_angstrom": [[0.0, 5.194, 0.0], [-9.565, 0.0, 0.0], [-0.759, 1.104, 34.567]], "species": ["Mo", "Mo", "Mo", "Mo", "Mo", "Mo", "Zr", "Zr", "Ga", "Mo", "Zr", "N", "Zr", "N", "N", "Ga", "Ga", "Ga", "N", "Ga", "Ga", "N", "N", "N", "N", "Ga", "N", "Ga", "Ga", "Ga", "N", "Ga", "N", "Ga", "N", "Ga", "N", "Ga", "N", "Ga", "N", "Ga", "N", "Ga", "N", "Ga", "N", "Ga", "N", "Ga", "N", "Ga", "N", "Ga", "N", "Ga", "N", "Ga", "N", "Ga", "N", "Ga", "N", "Ga", "N", "Ga", "N", "Ga", "N", "Ga", "N", "Ga", "N", "Ga", "N", "Ga", "N", "Ga", "Ga", "Ga", "N", "N", "N", "N", "N", "Ga", "Ga", "Ga", "N", "Ga", "Ga", "N", "N", "N", "Zr", "Zr", "Mo", "Mo", "Zr", "Zr", "Mo", "Mo", "Mo", "Mo", "Mo", "Mo", "Zr", "Zr", "Mo", "Mo", "Zr", "Zr", "Mo", "Mo", "Mo", "Mo", "Mo", "Mo", "Zr", "Zr", "Mo", "Mo", "Zr", "Zr"], "cartesian_positions_angstrom": [[-3.914, 5.181, -13.05], [-1.472, 1.272, -12.995], [-6.332, 1.406, -12.887], [-1.487, 3.89, -12.92], [-6.321, 3.994, -12.826], [-8.675, 2.711, -12.72], [-3.9, 2.521, -11.538], [-8.48, 5.502, -10.778], [-1.202, 2.39, -10.759], [-5.322, 5.279, -10.69], [-2.272, 5.018, -10.209], [-4.281, 3.829, -9.873], [-6.418, 2.773, -9.624], [-6.743, 0.675, -9.376], [-0.321, 5.215, -9.249], [-9.224, 3.242, -9.152], [-3.16, 2.201, -8.911], [-6.435, 5.219, -7.456], [-6.374, 3.25, -7.458], [-3.182, 5.221, -7.408], [-0.064, 5.226, -7.307], [-3.152, 3.245, -7.28], [-9.542, 3.258, -7.227], [-4.834, 0.645, -6.496], [-7.984, 0.656, -6.47], [-4.81, 2.617, -6.456], [-1.614, 0.658, -6.371], [-7.931, 2.607, -6.439], [-1.568, 2.6, -6.378], [-4.79, 0.007, -4.63], [-4.788, 3.241, -4.61], [-1.596, -0.005, -4.57], [-1.593, 3.246, -4.555], [-7.97, 0.003, -4.613], [-7.957, 3.241, -4.592], [-6.377, 2.599, -3.682], [-6.377, 0.642, -3.682], [-3.188, 2.599, -3.682], [-3.188, 0.642, -3.682], [0.0, 2.599, -3.682], [0.0, 0.642, -3.682], [-3.188, 0.002, -1.841], [-3.188, 3.239, -1.841], [0.0, 0.002, -1.841], [0.0, 3.239, -1.841], [-6.377, 0.002, -1.841], [-6.377, 3.239, -1.841], [-4.783, 2.599, -0.92], [-4.783, 0.642, -0.92], [-1.594, 2.599, -0.92], [-1.594, 0.642, -0.92], [-7.971, 2.599, -0.92], [-7.971, 0.642, -0.92], [-1.594, 0.002, 0.92], [-1.594, 3.239, 0.92], [-7.971, 0.002, 0.92], [-7.971, 3.239, 0.92], [-4.783, 0.002, 0.92], [-4.783, 3.239, 0.92], [-3.188, 2.599, 1.841], [-3.188, 0.642, 1.841], [0.0, 2.599, 1.841], [0.0, 0.642, 1.841], [-6.377, 2.599, 1.841], [-6.377, 0.642, 1.841], [0.0, 0.002, 3.682], [0.0, 3.239, 3.682], [-6.377, 0.002, 3.682], [-6.377, 3.239, 3.682], [-3.188, 0.002, 3.682], [-3.188, 3.239, 3.682], [-1.588, 2.605, 4.61], [-1.579, 0.651, 4.593], [-7.976, 2.604, 4.605], [-7.986, 0.651, 4.581], [-4.782, 2.586, 4.602], [-4.785, 0.636, 4.572], [-4.795, 5.148, 6.383], [-8.053, 5.212, 6.408], [-1.523, 5.221, 6.435], [-7.972, 3.253, 6.459], [-1.574, 3.271, 6.474], [-4.785, 3.204, 6.479], [-3.184, 0.645, 7.167], [-6.406, 0.586, 7.211], [-3.164, 2.589, 7.359], [-9.549, 2.68, 7.419], [-6.392, 2.515, 7.387], [-9.564, 0.706, 7.467], [-6.734, 4.986, 8.926], [-2.968, 0.378, 9.014], [-6.408, 3.0, 9.268], [0.041, 3.054, 9.388], [-3.01, 2.527, 9.361], [-9.513, 0.921, 9.76], [-4.626, 3.66, 10.294], [-1.561, 3.635, 10.489], [-6.252, 1.292, 10.81], [-7.973, 3.609, 10.97], [-3.119, 1.236, 11.418], [-0.725, 5.038, 12.752], [-0.753, 2.449, 12.801], [-7.979, 1.114, 12.791], [-5.504, 5.029, 12.889], [-5.529, 2.448, 12.925], [-3.078, 3.783, 12.902], [-3.122, 1.168, 14.553], [-7.962, 3.724, 14.44], [-9.496, 1.136, 15.039], [-4.752, 3.754, 15.077], [-1.522, 3.757, 15.608], [-6.349, 1.134, 15.599], [-1.504, 1.158, 17.268], [-6.347, 3.738, 17.236], [-8.714, 2.446, 17.258], [-3.917, 5.038, 17.241], [-8.712, 5.042, 17.26], [-3.928, 2.453, 17.235], [-1.488, 3.756, 18.933], [-6.344, 1.144, 18.883], [-7.919, 3.761, 19.481], [-3.091, 1.137, 19.38], [-9.437, 1.167, 20.124], [-4.721, 3.732, 19.914]]}}], "notes_on_the_results": {"notes": ["the search could add or remove atoms at the chemical potentials given, as if from a reservoir, and the interface energy includes what that gained; had the two crystals been their only source, with pure elements left over, the same cells would give 0.78 J/m², or less if those elements reacted in turn"]}, "run_times": ["structure search with the learned potential PET-MAD (124 atoms): 862 s on 16 vCPUs (AMD EPYC).", "r²SCAN relaxation in our DFT code (124 atoms): 223 s on 16 vCPUs (Intel Xeon).", "r²SCAN single point in our DFT code (124 atoms): 921 s on 16 vCPUs (Intel Xeon)."]}